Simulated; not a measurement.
{"formula": "Sr3LaV2O8", "space_group": "Amm2", "property": "Bader charges", "method": {"name": "r²SCAN+U (U = 1 eV on V), with Bader's analysis of the density", "program": "our DFT code", "known_error": "In our tests on over 100 crystals, our DFT code's and VASP's mean charges of an element differed by 0.01 e in the median, and by about 0.3 e at most, in perchlorates, where our DFT code's match a calculation with all the electrons."}, "notes": ["Sites are numbered by element in the order of the structure's list, and are given only where an element's atoms differ by 0.05 e or more.", "A Bader charge is not an oxidation state: in a salt it's usually smaller, and in an alloy it also counts how the atoms share the space.", "Our own script averages the atoms' charges, and gives any maximum of the density on a bond between two like atoms of a non-metal or metalloid to those atoms.", "The remaining notes are on the crystal's structure and ground state.", "In our tests on oxides, the gap in r²SCAN with a U missed measured ones by 0.5 eV on average, and was about as often too wide as too narrow.", "r²SCAN+U can choose the wrong magnetic order, or give one to a crystal that really has none."], "caution": "The crystal's structure or ground state is in some doubt; see the notes after the results.", "structure": {"cell": {"a": 5.45, "b": 5.446, "c": 12.6}, "sites": [["Sr", "2a", 0, 0, 0.0011], ["Sr", "2a", 0, 0, 0.288], ["Sr", "2b", 0.5, 0, 0.5], ["La", "2b", 0.5, 0, 0.7873], ["V", "2a", 0, 0, 0.6396], ["V", "2b", 0.5, 0, 0.1441], ["O", "2a", 0, 0, 0.4891], ["O", "2a", 0, 0, 0.8035], ["O", "2b", 0.5, 0, 0.3083], ["O", "2b", 0.5, 0, 0.9719], ["O", "8f", 0.2516, 0.2475, 0.6458]], "relaxed_in": "r²SCAN+U (U = 1 eV on V)", "starting_structure": "a guess, made by putting other elements into another crystal's structure, and relaxing or resizing it with learned potentials"}, "values": {"mean_charges_e": {"Sr": 1.59, "La": 2.09, "V": 2.06, "O": -1.37}, "charges_of_unlike_sites_e": {"V1": 2.14, "V2": 1.97, "O1": -1.37, "O2": -1.42, "O3": -1.43, "O4": -1.43, "O5": -1.33}, "mean_basin_volumes_Å3": {"Sr": 16.0, "La": 18.4, "V": 7.1, "O": 13.3}}, "ground_state": {"method": "r²SCAN+U", "program": "our DFT code", "energy_above_hull_meV_per_atom": 0, "magnetic_order": "antiferromagnetic", "kind_of_order_is_decided_in_this_method": false}, "notes_on_the_results": {"notes": ["The remaining notes are on the crystal's structure and ground state.", "The magnetic order is undecided, since the lowest states are too close to rank with confidence.", "The gap depends on the order: in r²SCAN+U and on the same k-points, another state, with a net moment of 3.0 μB per formula unit, has a gap that is 0.17 eV narrower."]}, "run_times": {"this_property": ["Our DFT code, r²SCAN+U single point with Bader charges (28 atoms, 120 k-points, spin-polarised): 2.1 min on 16 vCPUs (AMD EPYC)."]}}